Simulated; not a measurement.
{"formula": "Cu6As4S9", "space_group": "P1", "property": "point defect", "of": {"defect": "Cu vacancy", "site": ["Cu", "1a", 0, 0, 0]}, "method": {"name": "r²SCAN supercell at one k-point, searched from several starting structures in PBEsol, corrected for its size, and set against HSE06's band edges", "program": "VASP 6.6.1, with our DFT code for the band edges and the permittivity, and pydefect 0.10.1 for the correction"}, "notes": ["The remaining notes are on the crystal's structure and ground state.", "r²SCAN puts Cu's and Ag's filled d levels too high, so such a compound's gap is typically 0.6 to 1.1 eV too narrow, and can close."], "caution": "Some of these results are doubtful; see the notes after them.", "structure": {"cell": {"a": 9.078, "b": 9.07, "c": 9.829, "alpha": 90.11, "beta": 107.75, "gamma": 109.44}, "sites": [["Cu", "1a", 0, 0, 0], ["Cu", "1a", 0.0441, 0.3502, 0.8063], ["Cu", "1a", 0.1327, 0.0503, 0.3971], ["Cu", "1a", 0.3369, 0.4508, 0.5994], ["Cu", "1a", 0.378, 0.7764, 0.4043], ["Cu", "1a", 0.4468, 0.143, 0.1904], ["Cu", "1a", 0.4979, 0.4978, 0.9969], ["Cu", "1a", 0.5759, 0.1692, 0.6014], ["Cu", "1a", 0.647, 0.5259, 0.3848], ["Cu", "1a", 0.6911, 0.9051, 0.1918], ["Cu", "1a", 0.8043, 0.5962, 0.8066], ["Cu", "1a", 0.8518, 0.9369, 0.6099], ["As", "1a", 0.091, 0.6983, 0.6134], ["As", "1a", 0.1764, 0.3894, 0.2177], ["As", "1a", 0.2558, 0.7536, 0.999], ["As", "1a", 0.2811, 0.0657, 0.7817], ["As", "1a", 0.5095, 0.8319, 0.7843], ["As", "1a", 0.756, 0.2549, 1.0007], ["As", "1a", 0.8713, 0.2854, 0.3738], ["As", "1a", 0.9286, 0.6106, 0.2052], ["S", "1a", 0.054, 0.1022, 0.8004], ["S", "1a", 0.0816, 0.4387, 0.5982], ["S", "1a", 0.1313, 0.7963, 0.3941], ["S", "1a", 0.2015, 0.1509, 0.2019], ["S", "1a", 0.2493, 0.4914, 1.0094], ["S", "1a", 0.3359, 0.1976, 0.6002], ["S", "1a", 0.4014, 0.5328, 0.3963], ["S", "1a", 0.4363, 0.8856, 0.2058], ["S", "1a", 0.4889, 0.2433, 0.9887], ["S", "1a", 0.549, 0.5988, 0.7955], ["S", "1a", 0.5932, 0.9258, 0.5995], ["S", "1a", 0.6343, 0.2735, 0.4048], ["S", "1a", 0.6999, 0.6543, 0.1972], ["S", "1a", 0.7409, 0.9893, 0.9866], ["S", "1a", 0.7831, 0.3352, 0.7942], ["S", "1a", 0.8367, 0.6815, 0.5946], ["S", "1a", 0.8799, 0.0429, 0.4027], ["S", "1a", 0.9964, 0.7473, 0.0107]], "relaxed_in": "r²SCAN", "starting_structure": "a measured one from the Crystallography Open Database"}, "values": {"host_band_gap_eV": 1.11, "stable_charges": [0, -1], "transition_levels": [{"charges": "0/-1", "above_valence_band_eV": 0.04, "below_conduction_band_eV": 1.07, "kind": "shallow acceptor"}], "formation_energy_with_fermi_level_at_valence_band_top_eV": {"0": 0.51, "-1": 0.54}, "formation_energy_with_fermi_level_in_mid_gap_eV": -0.01, "growth_for_these_energies": {"favours_the_defect": "most", "chemical_potentials_from_elements_at_0_K_eV": {"Cu": -0.45}, "in_equilibrium_with": ["the phases into which the crystal would decompose, in its place", "elemental As", "solid As₄S₄ from the Materials Project", "solid Cu₉As₄S₁₂ (structure by analogy)"]}}, "ground_state": {"method": "r²SCAN", "program": "our DFT code", "energy_above_hull_meV_per_atom": 32, "magnetic_order": "none"}, "notes_on_the_results": {"notes": ["Charges from +1 to −1 were calculated, in a supercell of 76 atoms whose images lie 10.5 Å apart. There, at one mean-value k-point, away from Γ, VASP relaxed eight defect structures with PBEsol, and then, with r²SCAN, the best at each charge that the defect held. A relaxation stops, often at its first step in the second functional, once it is predicted to gain under 4 meV more in the first or 8 meV in the second, and that gain is counted. One that runs out of steps may have up to 50 meV left. The size correction (after Kumagai and Oba) uses a static permittivity of 13.0 to 15.3 by axis, from our DFT code's perturbation theory with r²SCAN. That functional gives this crystal a direct gap of only 0.52 eV, so the permittivity is a rough one, from a coarse k-mesh that avoids the points of high symmetry. Of three sites it is on the one that is lowest at a charge of −1, by 0.15 and 0.22 eV in PBEsol. Its other charges were started only there, and on another site its levels may differ. Of the twelve sites that Cu has, only three were calculated.", "Aligned by the mean electrostatic potential, HSE06's valence-band top lies 0.54 eV below r²SCAN's, and its conduction-band bottom 0.07 eV above r²SCAN's, whose gap is 0.50 eV with the supercell's settings. Unless it is said below, a deep level stays put while those edges move, so its depth changes by that edge's shift.", "The level (0/−1) is shallow: no deeper state of its hole was found by a search that began in PBEsol, and a hydrogen-like model with a calculated band mass of 0.54 free-electron masses binds it by roughly 0.036 eV.", "At a charge of −1, its 4 nearest S (at first 2.29 Å away) move by under 0.05 Å on average.", "These energies put the crystal 32 meV per atom above its competing phases of other formulas, so it is taken as level with them, which narrows the chemical potentials' range or fixes them.", "With the Fermi level less than 0.57 eV below the conduction-band bottom its energy is below zero, so it would form until it had pushed the Fermi level back."], "on_the_method": {"known_error": "This sort of defect wasn't checked systematically, but donors' levels deeper than 0.1 eV were 0.4 eV from measured ones on average, and anion vacancies' 0.6 eV; formation energies were 0.5 eV off for Schottky and Frenkel pairs, nearly all in halides, and a like calculation of neutral oxygen vacancies was 0.8 eV off."}}, "run_times": {"this_property": ["Our DFT code, r²SCAN single point (38 atoms, 18 k-points): 11 s on 16 vCPUs (AMD EPYC).", "Our DFT code, HSE06 single point with band energies (38 atoms, 12 k-points, bands at 3 k-points): 6.2 min on 32 vCPUs (AMD EPYC).", "Our DFT code, r²SCAN single point with band energies (38 atoms, 36 k-points, bands at 4 k-points): 49 s on 16 vCPUs (AMD EPYC).", "Our DFT code, r²SCAN DFPT permittivity and Born charges with their ground state (38 atoms, 12 k-points): 25 min on 16 vCPUs (AMD EPYC).", "Our DFT code, r²SCAN DFPT Γ-point phonons with their ground state (38 atoms, 12 k-points): 8.3 min on 16 vCPUs (AMD EPYC).", "pydefect, finite-size charge corrections, 7 runs: 2 to 3 s each on 4 vCPUs (AMD EPYC), summing to 15 s.", "Its runs, timed or not, include those on the perfect crystal, and any on an element, but not those behind its hull of competing phases."]}}